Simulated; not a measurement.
{"title": "A matched pair for the selective deposition of Mo: MoO₂Cl₂, with aniline as the inhibitor, on H-terminated Si and on HfO₂", "precursor": "MoO₂Cl₂ [dichlorodioxomolybdenum]", "inhibitor": "aniline", "co-reactant": "H₂ [hydrogen]", "series": ["Selective deposition: MoO₂Cl₂ [dichlorodioxomolybdenum], after aniline, on two surfaces. The first is each member in turn, and the second is amorphous HfO₂ with 6.7 OH per nm²", "Selective deposition: MoO₂Cl₂ [dichlorodioxomolybdenum], after each inhibitor, on two surfaces. The first is Si(100)-(2×1), with one H on each dimer atom, and the second is amorphous HfO₂ with 6.7 OH per nm²"], "method": "Plane-wave PAW DFT, on periodic slabs. Learned potentials quenched any glass and proposed the poses and paths, and r²SCAN+rVV10 refined the lowest, so it gives the structures, bond lengths and charges. The other functionals' energies are single points on those structures, with hybrids only where the slab has a gap. A lower pose or path may exist, and only a few sorts of first reaction were searched. On a layer those were up to three sorts at what is left of the surface, and one attack on the inhibitor.", "known_errors": "Such calculations failed our test of whether they predict a measured selectivity. A kinetic rule, which we fixed beforehand, turned their energies into a call of growth on one surface, on the other, or with no selectivity. It was right for 22 of 50 published cases (44%), where always saying “no selectivity” is right for 25. Of the 25 selective cases it got 6 and had 3 backwards, and it called 9 of the other 25 selective. Where all the functionals agreed it was right for 19 of 38. On 24 further cases it got 11, as does that same guess. This tests the slabs, the energies and that rule together, and says nothing of any one energy's accuracy. The simpler comparisons of rates that are given here weren't tested themselves, and neither they nor the methods' agreement should be read as a forecast of whether or where a film grows. Each surface is one small, ideal patch, which is taken to stay as it is. A rate is that of the most reactive site that was found, however scarce, so a face with few such sites can seem as reactive as one with many. Steps, grain boundaries, dirt, later reactions, the precursor's decomposition in the gas and the growth of nuclei are left out, so a ratio of first steps' rates isn't a film's selectivity. This method's transition states missed our check against measurements: r²SCAN+rVV10 put 18 of 19, mostly of small molecules on silicon and metals, lower against the gas than experiments do, and was off by 0.38 eV on average (76% of their mean size, or 3.7 decades in a rate at 250 °C), and rev-vdW-DF2 by 0.30 eV (59%). A second check judged r²SCAN+rVV10's mean errors by pass marks that we fixed beforehand. Its measurements are mostly of small molecules, and its desorptions mostly of weakly bound ones, near 200 K. The 55 free-energy barriers to desorption from metals were 22% off, mostly too high, which passes, but is no better than guessing one value for all (rev-vdW-DF2 was 30% off, mostly too low, and misses). Without Au and Ag r²SCAN+rVV10's error is 32%, which would miss. The 31 on bare oxides and graphite were 18% off, which passes (rev-vdW-DF2 was 29% off, and misses). The 20 prefactors of desorption were 1.5 decades off, mostly too high, which only just passes, but is no better than guessing one value for all. The 16 free-energy barriers to a first reaction on metals were 26% off, mostly too low, which misses (rev-vdW-DF2 was 26% off, mostly too low, and misses). The 14 free-energy barriers to a layer's decomposition on metals were 51% off, mostly too high, which misses, and is no better than guessing one value for all (rev-vdW-DF2 was 50% off, and misses). The worst was four times too high, in a perfect layer that left its fragments no free site, and 3 more layers gave no value. The 10 chances that a precursor reacts at a collision were 4.2 decades off, too high in 8, which misses, and is no better than guessing one value for all (rev-vdW-DF2 was 4.0 decades off, too high in 8, and misses). About half of those references are our estimates from the dose that saturates a face, whereas the calculation is for its best site. The 12 chances that H₂ or CH₄ reacts at a collision with a metal were 1.6 decades off, too high in 12, which passes (rev-vdW-DF2 was 1.0 decades off, too high in 10, and passes). The 43 full layers' densities were 27% off, which misses. On metals the outcome was right for 42 of 43 molecules that react on heating, and 18 of 27 that leave whole, which misses. Another 5 of its slowest cases hadn't ended. No rate was checked for a precursor of Mo, Ru or Hf, on a native oxide, or for any precursor on a layer. Our H-terminated Si(100) is taken to keep all its H, but a dimer's loss of H₂ costs only 2.2 eV on average in r²SCAN+rVV10. So a hot face has some bare dimers, whose reactions are left out, and can outweigh those that are given.", "definitions": "Energies are electronic ones, in eV, with no zero-point term. A binding energy, a top and a reaction energy count from the surface and the molecule apart, and are negative where they lie lower. A reaction's top is its highest saddle, or what stands in for one, and its products may lie higher still. Its barrier is that top above the whole molecule's bound state, as it's given. No barrier was searched between that state and the gas or a path's start, so the desorption barrier is taken as the binding's size. A reaction's values are those of the site where its path was followed, and its product may lie lower at another. A table of the fastest reaction's rates takes each method's own fastest at each temperature. But on a layer each reaction's way in from the gas was followed too, and gives the top where it's the harder step. A layer's loss counts from the intact layer, with any co-reactant apart. It's that of one of the better-held molecules, so a weaker one may go sooner, and the last ones later. A method that has no value for it is given r²SCAN+rVV10's in the fates. Those and the uptakes are a freshly dosed layer's, before any co-reactant. A star marks what is bound to the surface, and ·H a molecule or ligand that has taken up a hydrogen.", "rates": {"about": "Rates are by transition-state theory, from each named method's energies on r²SCAN+rVV10's structures, with a value for each temperature. The spread is the range of the methods' logarithms. rev-vdW-DF2 and optB88-vdW are close kin, so their agreement shows little. Gases are ideal, with their translation, rigid rotation, symmetry number and spin. Calculated vibrations are r²SCAN+rVV10's harmonic ones, of the whole molecule and of the surface's light atoms that it engages. A small imaginary one counts as real, and any under 50 cm⁻¹ is raised to that. Vibrations from the clean face are r²SCAN+rVV10's harmonic ones for the same sort of state without the inhibitor, so they leave out any entropy that crowding takes. Estimated vibrations come from a rule of ours, which turns a gas's rigid motions into soft vibrations and is fitted to calculated ones, so their prefactors are only typical ones. On 919 calculated states, most of them outside that fit, it misses the free energy's thermal part by 12% on average (about 13-fold in a rate at 280 °C), and by far more with bulky ligands, so it's shifted to match a like calculated state where there is one. Every site is taken to cover 0.2 nm², to match the calculated one, to ignore its neighbours and to trap each molecule that strikes it while it's empty. Desorption follows from that by detailed balance. “At once” marks a constant over kT/h, about 10¹³ s⁻¹, where this theory fails and no spread is given. A reaction's rate is how fast an unreacted site is converted for good, if that were its only reaction. A product can fall back until its by-product leaves, or until a further step uses it up, which is assumed to take a second. Only the time that a site spends unreacted is counted, unless a reaction's note says otherwise, so a rate can exceed that step's. A layer's group that leaves as a molecule counts as lost only once it's in the gas. The rate includes the wait for a molecule, so it can't exceed the collisions, and methods that all reach that limit may still differ on the barrier. Tunnelling, other conformers and a weakly bound molecule's free gliding are left out, so the spread isn't the whole error. These are single steps on an ideal face, and not rates of growth.", "celsius": [250, 400, 550], "pressures_Pa": {"precursor": 10, "inhibitor": 100, "co-reactant": 100}}, "surfaces": {"H-terminated Si": {"is": "Si(100)-(2×1), with one H on each dimer atom", "note": "This is the flat monohydride, whereas a wafer that was last cleaned in HF is rougher and richer in H.", "slab's_band_edges_from_the_vacuum_eV": {"r²SCAN+rVV10": {"highest_filled": -5.24, "lowest_empty": -3.56}, "HSE06-D3(BJ)": {"highest_filled": -5.49, "lowest_empty": -3.37}}}, "HfO₂": {"is": "amorphous HfO₂ with 6.7 OH per nm²", "note": "This is one patch of 1.2 nm² of one glass, whose sites differ from each other and from other patches'.", "slab's_band_edges_from_the_vacuum_eV": {"r²SCAN+rVV10": {"highest_filled": -5.69, "lowest_empty": -1.4}, "HSE06-D3(BJ)": {"highest_filled": -6.39, "lowest_empty": -1.07}}}}, "precursor_on_the_clean_surfaces": {"H-terminated Si": {"cell": "1.18 nm², 80 atoms before the gas, 2×2 k-points and 540 eV", "doubts": ["Some of these results are doubtful; see the notes after them."], "whole_molecule": {"held_by": "no bond or hydrogen bond, going by distances", "shortest_distances_Å": {"its Mo to the face's H": 2.64}, "binding_energy_eV": {"r²SCAN+rVV10": -0.44, "rev-vdW-DF2": -0.38, "optB88-vdW": -0.53, "HSE06-D3(BJ)": -0.64, "spread": "0.26 eV (59%)"}, "vibrations": "calculated", "desorption": {"log10_rate_constant_per_second": {"r²SCAN+rVV10": ["at once", "at once", "at once"], "rev-vdW-DF2": ["at once", "at once", "at once"], "optB88-vdW": [12.5, "at once", "at once"], "HSE06-D3(BJ)": [11.4, 12.5, 13.2]}}}, "fastest_reaction_by_r²SCAN+rVV10_at_400_C": {"equation": "Si–H* + MoO₂Cl₂ → Si–MoO₂Cl* + HCl, with one of its O inserted into a bond of the face", "doubts": ["Some of these results are doubtful; see the notes after them."], "sort": "exchange of its Cl with the face's Si–H", "lengths_at_its_top_Å": {"Si–H, parting": 1.5, "H–Cl, forming": 3.21, "Mo–Si, forming": 3.9}, "barrier_eV": {"r²SCAN+rVV10": 1.09, "rev-vdW-DF2": 1.1, "optB88-vdW": 1.1, "HSE06-D3(BJ)": 1.07, "spread": "0.03 eV (3%)"}, "reaction_energy_with_the_by_product_in_the_gas_eV": {"r²SCAN+rVV10": 0.76, "rev-vdW-DF2": 0.9, "optB88-vdW": 0.81, "HSE06-D3(BJ)": 0.13, "spread": "0.77 eV (101%)"}, "desorption_barrier_of_the_by_product_eV": {"r²SCAN+rVV10": 0.55, "rev-vdW-DF2": 0.45, "optB88-vdW": 0.49, "HSE06-D3(BJ)": 0.54, "spread": "0.10 eV (18%)"}, "vibrations": "calculated and estimated", "log10_prefactor_per_second_at_400_C": 12.9, "notes_on_the_results": {"doubts": ["The total spin changes on its way, and that crossing wasn't calculated.", "Its saddle is very loose, or another motion's."]}}, "log10_rate_of_the_fastest_reaction_per_site_per_second": {"r²SCAN+rVV10": [-6.5, -5.0, -4.0], "rev-vdW-DF2": [-6.4, -5.0, -4.1], "optB88-vdW": [-5.5, -4.4, -3.6], "HSE06-D3(BJ)": [-4.0, -3.2, -2.6], "spread": [2.5, 1.8, 1.5]}, "other_reactions": [{"equation": "Si–H* + MoO₂Cl₂ → Si–(MoO₂Cl₂·H)*", "r²SCAN+rVV10": {"reaction_energy_eV": -0.62}, "notes_on_the_results": {"doubts": ["At 400 °C its product mostly falls back."]}}, {"equation": "Si–H* + MoO₂Cl₂ → Si–Cl* + MoHO₂Cl", "r²SCAN+rVV10": {"reaction_energy_with_the_by_product_in_the_gas_eV": 0.55}}, {"equation": "MoO₂Cl₂ → MoOCl₂* + O*", "doubts": ["Some of these results are doubtful; see the notes after them."], "r²SCAN+rVV10": {"reaction_energy_eV": -1.03}, "notes_on_the_results": {"doubts": ["The total spin changes on its way, and that crossing wasn't calculated.", "Its reaction energy is that of a lower form of the product, to which no way was calculated."]}}, {"equation": "MoO₂Cl₂ → MoO₂Cl* + Cl*, opening one of the face's Si–Si bonds", "doubts": ["Some of these results are doubtful; see the notes after them."], "r²SCAN+rVV10": {"reaction_energy_eV": 0.0}, "notes_on_the_results": {"doubts": ["At 400 °C its product mostly falls back.", "Another proposed path, which might be lower, came to nothing in DFT.", "The total spin changes on its way, and that crossing wasn't calculated."]}}], "notes_on_the_results": {"doubts": ["The search for poses also met a reacted state (MoO₂Cl₂ → MoOCl₂(H)* + O*, with what it took from the face in brackets) at about -1.4 eV in r²SCAN+rVV10, below the bound molecule and every product on the surface that is given. No path to it is given, so the molecule may be held more firmly than these values and rates suggest."]}}, "HfO₂": {"cell": "1.19 nm², 105 atoms before the gas, 1×1 k-points and 540 eV", "doubts": ["Some of these results are doubtful; see the notes after them."], "whole_molecule": {"held_by": "2 bonds between its Mo and the face's O, 1 bond between its O and the face's Hf, 1 hydrogen bond between its Cl and the face's H and 1 hydrogen bond between its O and the face's H", "shortest_distances_Å": {"its Mo to the face's O": 2.07, "its O to the face's Hf": 2.21, "its Cl to the face's H": 2.14}, "its_most_stretched_bond": "Mo–Cl, by 9%", "bader_charge_of_the_bound_molecule_e": -0.22, "binding_energy_eV": {"r²SCAN+rVV10": -1.92, "rev-vdW-DF2": -1.5, "optB88-vdW": -1.7, "HSE06-D3(BJ)": -1.88, "ωB97M-V": -1.86, "spread": "0.42 eV (22%)"}, "vibrations": "calculated", "desorption": {"log10_prefactor_per_second_at_400_C": 18.1, "log10_rate_constant_per_second": {"r²SCAN+rVV10": [0.8, 4.7, 7.1], "rev-vdW-DF2": [4.8, 7.8, 9.7], "optB88-vdW": [3.0, 6.4, 8.5], "HSE06-D3(BJ)": [5.0, 7.4], "ωB97M-V": [1.4, 5.1, 7.5]}}}, "fastest_reaction_by_r²SCAN+rVV10_at_400_C": {"equation": "O–H* + MoO₂Cl₂ → O–MoO₂Cl* + HCl", "doubts": ["Some of these results are doubtful; see the notes after them."], "sort": "exchange of its Cl with the face's O–H", "lengths_at_its_top_Å": {"O–H, parting": 1.37, "H–Cl, forming": 1.44, "Mo–O, forming": 1.89}, "barrier_eV": {"r²SCAN+rVV10": 0.59, "rev-vdW-DF2": 0.48, "optB88-vdW": 0.54, "HSE06-D3(BJ)": 0.46, "ωB97M-V": 0.71, "spread": "0.25 eV (42%)"}, "reaction_energy_with_the_by_product_in_the_gas_eV": {"r²SCAN+rVV10": -1.02, "rev-vdW-DF2": -0.77, "optB88-vdW": -0.89, "HSE06-D3(BJ)": -1.1, "ωB97M-V": -1.01, "spread": "0.33 eV (32%)"}, "the_same_with_the_product_settled_to_a_lower_form_which_the_rates_do_not_use_eV": {"r²SCAN+rVV10": -1.22, "rev-vdW-DF2": -0.93, "optB88-vdW": -1.05, "HSE06-D3(BJ)": -1.31, "ωB97M-V": -1.21, "spread": "0.38 eV (31%)"}, "desorption_barrier_of_the_by_product_eV": {"r²SCAN+rVV10": 0.36, "rev-vdW-DF2": 0.33, "optB88-vdW": 0.36, "HSE06-D3(BJ)": 0.38, "ωB97M-V": 0.28, "spread": "0.10 eV (28%)"}, "vibrations": "calculated", "log10_prefactor_per_second_at_400_C": 12.4, "notes_on_the_results": {"doubts": ["An approximate top stands in for its transition state, so its rate is rough.", "Its top is a saddle that a separate search of ours found, and wasn't converged again here."]}}, "log10_rate_of_the_fastest_reaction_per_site_per_second": {"r²SCAN+rVV10": [4.2, 4.2, 4.1], "rev-vdW-DF2": [4.2, 4.2, 4.0], "optB88-vdW": [4.2, 4.2, 4.1], "HSE06-D3(BJ)": [4.2, 4.2, 4.1], "ωB97M-V": [4.2, 4.2, 4.1], "spread": [0.0, 0.0, 0.1]}, "other_reactions": [{"equation": "MoO₂Cl₂ → MoO₂Cl* + Cl*", "doubts": ["Some of these results are doubtful; see the notes after them."], "r²SCAN+rVV10": {"reaction_energy_eV": -1.87}, "notes_on_the_results": {"doubts": ["At 400 °C its product mostly falls back.", "One of its bonds parts where no saddle was located, so its saddle is that of another stage.", "Its saddle is very loose, or another motion's."]}}, {"equation": "O–H* + MoO₂Cl₂ → O–MoOCl₂(OH)*", "doubts": ["Some of these results are doubtful; see the notes after them."], "r²SCAN+rVV10": {"reaction_energy_eV": -1.96}, "notes_on_the_results": {"doubts": ["At 400 °C its product mostly falls back.", "Its reaction energy is that of a lower form of the product, to which no way was calculated."]}}], "notes_on_the_results": {"doubts": ["D3's coefficients for Mo switch near these structures, by a step of about 0.09 eV for each such atom, so HSE06-D3(BJ)'s values are less sure."]}}}, "inhibitor_on_the_clean_surfaces": {"H-terminated Si": {"cell": "1.18 nm², 80 atoms before the gas, 2×2 k-points and 510 eV", "whole_molecule": {"held_by": "no bond or hydrogen bond, going by distances", "shortest_distances_Å": {"its C to the face's H": 2.6}, "binding_energy_eV": {"r²SCAN+rVV10": -0.38, "rev-vdW-DF2": -0.38, "optB88-vdW": -0.5, "HSE06-D3(BJ)": -0.48, "ωB97M-V": -0.46, "spread": "0.12 eV (32%)"}, "vibrations": "calculated", "desorption": {"log10_rate_constant_per_second": {"r²SCAN+rVV10": ["at once", "at once", "at once"], "rev-vdW-DF2": ["at once", "at once", "at once"], "optB88-vdW": [12.4, "at once", "at once"], "HSE06-D3(BJ)": [12.6, "at once", "at once"], "ωB97M-V": [12.7, "at once", "at once"]}}}, "fastest_reaction_by_r²SCAN+rVV10_at_400_C": {"equation": "aniline → NHPh* + H*, by N–H scission, opening one of the face's Si–Si bonds", "doubts": ["Some of these results are doubtful; see the notes after them."], "sort": "scission of its N–H bond", "lengths_at_its_top_Å": {"N–H, parting": 1.03, "Si–Si, parting": 3.17, "H–Si, forming": 2.55, "N–Si, forming": 1.96}, "barrier_eV": {"r²SCAN+rVV10": 1.08, "rev-vdW-DF2": 1.03, "optB88-vdW": 1.04, "HSE06-D3(BJ)": 1.02, "ωB97M-V": 1.05, "spread": "0.06 eV (6%)"}, "top_eV": {"r²SCAN+rVV10": 0.71, "rev-vdW-DF2": 0.65, "optB88-vdW": 0.54, "HSE06-D3(BJ)": 0.54, "ωB97M-V": 0.59, "spread": "0.17 eV (24%)"}, "reaction_energy_eV": {"r²SCAN+rVV10": -0.59, "rev-vdW-DF2": -0.56, "optB88-vdW": -0.76, "HSE06-D3(BJ)": -0.64, "ωB97M-V": -0.77, "spread": "0.21 eV (36%)"}, "vibrations": "calculated", "log10_prefactor_per_second_at_400_C": 11.2, "notes_on_the_results": {"doubts": ["By r²SCAN+rVV10 at 400 °C its product mostly falls back, so its rate rests on the assumed further step, and would be higher if that is quicker.", "One of its bonds parts where no saddle was located, so its saddle is that of another stage."]}}, "log10_rate_of_the_fastest_reaction_per_site_per_second": {"r²SCAN+rVV10": [-7.5, -7.7, -8.3], "rev-vdW-DF2": [-7.1, -7.9, -7.7], "optB88-vdW": [-5.8, -6.4, -7.4], "HSE06-D3(BJ)": [-6.2, -7.3, -7.1], "ωB97M-V": [-6.3, -6.3, -7.3], "spread": [1.7, 1.6, 1.2]}, "other_reactions": [{"equation": "Si–H* + aniline → Si–NHPh* + H₂", "doubts": ["Some of these results are doubtful; see the notes after them."], "r²SCAN+rVV10": {"reaction_energy_with_the_by_product_in_the_gas_eV": -0.31}, "notes_on_the_results": {"doubts": ["Another proposed path, which might be lower, came to nothing in DFT."]}}]}, "HfO₂": {"cell": "1.19 nm², 105 atoms before the gas, 1×1 k-points and 540 eV", "whole_molecule": {"held_by": "1 bond between its N and the face's Hf and 1 hydrogen bond between its H and the face's O", "shortest_distances_Å": {"its N to the face's Hf": 2.45, "its H to the face's O": 1.93}, "bader_charge_of_the_bound_molecule_e": 0.05, "binding_energy_eV": {"r²SCAN+rVV10": -1.4, "rev-vdW-DF2": -1.18, "optB88-vdW": -1.42, "HSE06-D3(BJ)": -1.54, "ωB97M-V": -1.5, "spread": "0.36 eV (26%)"}, "vibrations": "calculated", "desorption": {"log10_prefactor_per_second_at_400_C": 18.1, "log10_rate_constant_per_second": {"r²SCAN+rVV10": [6.0, 8.7, 10.4], "rev-vdW-DF2": [8.1, 10.3, 11.7], "optB88-vdW": [5.8, 8.6, 10.3], "HSE06-D3(BJ)": [4.7, 7.7, 9.6], "ωB97M-V": [5.1, 8.0, 9.8], "spread": [3.4, 2.6, 2.1]}}}, "fastest_reaction_by_r²SCAN+rVV10_at_400_C": {"equation": "OH* + aniline → NHPh* + H₂O", "sort": "condensation of its N–H with the face's O–H group", "lengths_at_its_top_Å": {"N–H, parting": 1.44, "H–O, forming": 1.11, "Hf–N, forming": 2.28}, "barrier_eV": {"r²SCAN+rVV10": 1.07, "rev-vdW-DF2": 1.0, "optB88-vdW": 1.08, "HSE06-D3(BJ)": 1.08, "ωB97M-V": 1.2, "spread": "0.20 eV (19%)"}, "top_eV": {"r²SCAN+rVV10": -0.33, "rev-vdW-DF2": -0.18, "optB88-vdW": -0.34, "HSE06-D3(BJ)": -0.45, "ωB97M-V": -0.29, "spread": "0.27 eV (82%)"}, "reaction_energy_with_the_by_product_in_the_gas_eV": {"r²SCAN+rVV10": 0.28, "rev-vdW-DF2": 0.39, "optB88-vdW": 0.29, "HSE06-D3(BJ)": 0.1, "ωB97M-V": 0.25, "spread": "0.29 eV (104%)"}, "desorption_barrier_of_the_by_product_eV": {"r²SCAN+rVV10": 0.63, "rev-vdW-DF2": 0.58, "optB88-vdW": 0.65, "HSE06-D3(BJ)": 0.58, "ωB97M-V": 0.6, "spread": "0.07 eV (11%)"}, "vibrations": "calculated", "log10_prefactor_per_second_at_400_C": 13.3}, "log10_rate_of_the_fastest_reaction_per_site_per_second": {"r²SCAN+rVV10": [2.0], "rev-vdW-DF2": [0.3, 1.0, 1.2], "optB88-vdW": [1.1, 1.8, 2.0], "HSE06-D3(BJ)": [2.4, 3.2, 2.9], "ωB97M-V": [1.2, 2.0]}, "other_reactions": [{"equation": "aniline → aniline*, which only swaps a proton with the face", "doubts": ["Some of these results are doubtful; see the notes after them."], "r²SCAN+rVV10": {"reaction_energy_eV": -1.37}, "notes_on_the_results": {"doubts": ["At 400 °C its product mostly falls back.", "Its saddle is very loose, or another motion's.", "Bonds other than its own changed too, and the energies include that.", "Its product is the whole molecule again, so its energy is no scission's, and its rate is only that of the swap."]}}]}}, "inhibitor_layers": {"H-terminated Si": {"form": "a layer of C₆H₆N and H from aniline, held by N–Si bonds, in which each molecule has opened one of the face's own bonds (aniline → C₆H₆N* + H*)", "molecules_in_the_cell": 4, "molecules_per_nm2": 3.4, "height_Å": 5.3, "bonds_to_the_face": {"N–Si": {"for_each_molecule": 1.0, "mean_Å": 1.75}}, "share_of_the_face_hidden_from_above": 0.95, "widest_opening_from_above_Å": 1.0, "widest_opening_with_one_missing_Å": 3.3, "energy_of_adding_the_first_eV": {"r²SCAN+rVV10": -0.59, "rev-vdW-DF2": -0.56, "optB88-vdW": -0.77, "HSE06-D3(BJ)": -0.64, "ωB97M-V": -0.77, "spread": "0.21 eV (36%)"}, "notes_on_the_results": {"doubts": ["By r²SCAN+rVV10 this form wouldn't be taken up in 100 s at 100 Pa and then stay for a second, between 100 and 300 °C, so the layer may not form."]}}, "HfO₂": {"form": "a layer of C₆H₆N from aniline, held by N–Hf bonds, in place of some of the face's OH (aniline + OH* → C₆H₆N* + H₂O)", "molecules_in_the_cell": 5, "molecules_per_nm2": 4.2, "height_Å": 4.2, "bonds_to_the_face": {"N–Hf": {"for_each_molecule": 1.6, "mean_Å": 2.26}}, "share_of_the_face_hidden_from_above": 0.95, "widest_opening_from_above_Å": 1.2, "widest_opening_with_one_missing_Å": 2.3, "face's_protons_left_in_the_cell": {"O–H": 3}, "energy_of_adding_the_first_eV": {"r²SCAN+rVV10": 0.23, "rev-vdW-DF2": 0.34, "optB88-vdW": 0.24, "HSE06-D3(BJ)": 0.04, "ωB97M-V": 0.19, "spread": "0.30 eV (130%)"}, "loss_by_heat": {"equation": "C₆H₆N* + H* → aniline", "doubts": ["Some of these results are doubtful; see the notes after them."], "top_eV": {"r²SCAN+rVV10": 0.67, "rev-vdW-DF2": 0.63, "optB88-vdW": 0.62, "HSE06-D3(BJ)": 0.66, "ωB97M-V": 0.67, "spread": "0.05 eV (7%)"}, "reaction_energy_with_the_by_product_in_the_gas_eV": {"r²SCAN+rVV10": 1.11, "rev-vdW-DF2": 0.84, "optB88-vdW": 1.06, "HSE06-D3(BJ)": 1.26, "ωB97M-V": 1.13, "spread": "0.42 eV (38%)"}, "vibrations": "calculated and estimated", "log10_rate_per_molecule_per_second": {"r²SCAN+rVV10": [4.8, 7.6, 9.0], "rev-vdW-DF2": [6.7, 8.4, 9.4], "optB88-vdW": [4.2, 7.2, 9.0], "HSE06-D3(BJ)": [3.6, 6.8, 8.6], "ωB97M-V": [3.7, 6.9, 8.7], "spread": [3.1, 1.6, 0.8]}, "notes_on_the_results": {"doubts": ["A stretch of its way has no located saddle, and a higher one may lie there.", "Its top has no imaginary vibration among the atoms that were moved, so it's very flat, or needs more of the face to move.", "The layer is crowded, in that its weakest molecule gains 0.5 eV less than a lone one in r²SCAN+rVV10. Any one molecule's loss can relieve that, so a fast loss may only thin the layer."]}}, "loss_by_H₂": {"equation": "C₆H₆N* + H₂ → aniline + H*", "doubts": ["Some of these results are doubtful; see the notes after them."], "top_eV": {"r²SCAN+rVV10": 0.98, "rev-vdW-DF2": 1.0, "optB88-vdW": 1.02, "HSE06-D3(BJ)": 0.96, "ωB97M-V": 1.02, "spread": "0.06 eV (6%)"}, "reaction_energy_with_the_by_product_in_the_gas_eV": {"r²SCAN+rVV10": 1.56, "rev-vdW-DF2": 1.39, "optB88-vdW": 1.67, "HSE06-D3(BJ)": 1.59, "ωB97M-V": 1.56, "spread": "0.28 eV (18%)"}, "vibrations": "calculated", "log10_rate_per_molecule_per_second": {"r²SCAN+rVV10": [-6.9, -4.4, -3.0], "rev-vdW-DF2": [-6.7, -4.5, -3.0], "optB88-vdW": [-7.7, -4.7, -3.2], "HSE06-D3(BJ)": [-6.9, -4.2, -2.8], "ωB97M-V": [-7.1, -4.7, -3.2], "spread": [1.0, 0.5, 0.4]}, "notes_on_the_results": {"doubts": ["A path with a saddle 0.15 eV lower was passed over, for its poorer product or its other stages.", "The layer is crowded, in that its weakest molecule gains 0.5 eV less than a lone one in r²SCAN+rVV10. Any one molecule's loss can relieve that, so a fast loss may only thin the layer."]}}, "notes_on_the_results": {"doubts": ["At 200 °C, with the inhibitor at 100 Pa and what it gives off at 0.1 Pa, this layer's free energy is about 1.2 eV a cell above that of the clean face, by r²SCAN+rVV10 and a lone molecule's thermal terms. So it would fill only with more of the inhibitor, or less of that gas."]}}}, "precursor_on_a_full_layer": {"H-terminated Si": "It wasn't calculated, since this layer isn't shown to stay at any of these temperatures, by any of the methods.", "HfO₂": {"note": "These take the layer as given, though r²SCAN+rVV10 doesn't show it to stay at 250 or 400 or 550 °C.", "cell": "1.19 nm², with 160 atoms in the slab and its layer, 1×1 k-points and a cutoff of 540 eV", "doubts": ["Some of these results are doubtful; see the notes after them."], "not_searched": ["The clean face's reaction O–H* + MoO₂Cl₂ → O–MoOCl₂(OH)* wasn't searched here."], "whole_molecule": {"held_by": "hydrogen bonding of its O to an inhibitor's H", "shortest_distances_Å": {"its O to an inhibitor's H": 2.2}, "height_of_its_Mo_above_the_undisturbed_layer's_highest_heavy_atom_Å": -0.7, "bader_charge_of_the_bound_molecule_e": -0.09, "binding_energy_eV": {"r²SCAN+rVV10": -0.51, "rev-vdW-DF2": -0.35, "optB88-vdW": -0.58, "HSE06-D3(BJ)": -0.58, "spread": "0.23 eV (45%)"}, "vibrations": "estimated", "desorption": {"log10_rate_constant_per_second": {"r²SCAN+rVV10": [12.8, "at once", "at once"], "rev-vdW-DF2": ["at once", "at once", "at once"], "optB88-vdW": [12.2, "at once", "at once"], "HSE06-D3(BJ)": [12.2, "at once", "at once"]}}}, "fastest_reaction_by_r²SCAN+rVV10_at_400_C": {"doubts": ["Some of these results are doubtful; see the notes after them."], "sort": "exchange of its Cl with the face's O–H", "lengths_at_its_top_Å": {"O–H, parting": 1.41, "H–Cl, forming": 1.42, "Mo–O, forming": 1.82}, "barrier_eV": {"r²SCAN+rVV10": 0.57, "rev-vdW-DF2": 0.69, "optB88-vdW": 0.66, "HSE06-D3(BJ)": 0.83, "spread": "0.26 eV (46%)"}, "top_eV": {"r²SCAN+rVV10": 0.05, "rev-vdW-DF2": 0.34, "optB88-vdW": 0.08, "HSE06-D3(BJ)": 0.24, "spread": "0.29 eV"}, "reaction_energy_with_the_by_product_in_the_gas_eV": {"r²SCAN+rVV10": 0.06, "rev-vdW-DF2": 0.25, "optB88-vdW": 0.05, "HSE06-D3(BJ)": 0.14, "spread": "0.20 eV"}, "vibrations": "calculated and from the clean face and estimated", "log10_prefactor_per_second_at_400_C": 10.7, "notes_on_the_results": {"doubts": ["Its saddle wasn't followed down to the reactants and the products.", "In the learned potential its products didn't keep the equation's bonds while they lay together on the surface, so only their energy apart is given.", "Other bonds changed too, or an inhibitor was pushed up, and the energies include that."]}}, "log10_rate_of_the_fastest_reaction_per_site_per_second": {"r²SCAN+rVV10": [-2.1, -2.1, -2.0], "rev-vdW-DF2": [-4.9, -4.2, -3.8], "optB88-vdW": [-2.4, -2.3, -2.2], "HSE06-D3(BJ)": [-4.0, -3.5, -3.2], "spread": [2.8, 2.1, 1.8]}, "other_reactions": [{"doubts": ["Some of these results are doubtful; see the notes after them."], "notes_on_the_results": {"doubts": ["At 400 °C its product mostly falls back.", "Its saddle wasn't followed down to the reactants and the products."]}}, {"doubts": ["Some of these results are doubtful; see the notes after them."], "r²SCAN+rVV10": {"top_eV": 0.21, "reaction_energy_with_the_by_product_in_the_gas_eV": -0.16}, "notes_on_the_results": {"doubts": ["Its saddle wasn't followed down to the reactants and the products.", "Its saddle is so flat that the precursor's and the reacting atoms' vibrations show no unstable mode, so it may be only a shoulder.", "Other bonds changed too, or an inhibitor was pushed up, and the energies include that."]}}], "notes_on_the_results": {"doubts": ["D3's coefficients for Mo switch near these structures, by a step of about 0.15 eV for each such atom, so HSE06-D3(BJ)'s values are less sure."]}}}, "precursor_on_a_layer_with_one_molecule_missing": {"H-terminated Si": "It wasn't calculated, since this layer isn't shown to stay at any of these temperatures, by any of the methods.", "HfO₂": {"note": "These take the layer as given, though r²SCAN+rVV10 doesn't show it to stay at 250 or 400 or 550 °C.", "cell": "1.19 nm², with 149 atoms in the slab and its layer, 1×1 k-points and a cutoff of 540 eV", "doubts": ["Some of these results are doubtful; see the notes after them."], "not_searched": ["The clean face's reaction O–H* + MoO₂Cl₂ → O–MoOCl₂(OH)* wasn't searched here.", "The products of scission of its Mo–Cl bond were only the bound precursor, with a bridging ligand."], "whole_molecule": {"held_by": "bonding of its Mo to the face's O, bonding of its O to the face's Hf and bonding of its Cl to the face's Hf", "shortest_distances_Å": {"its Mo to the face's O": 2.04, "its O to the face's Hf": 2.38}, "height_of_its_Mo_above_the_undisturbed_layer's_highest_heavy_atom_Å": -4.0, "bader_charge_of_the_bound_molecule_e": -0.22, "binding_energy_eV": {"r²SCAN+rVV10": -1.29, "rev-vdW-DF2": -0.87, "optB88-vdW": -1.14, "HSE06-D3(BJ)": -1.29, "spread": "0.42 eV (33%)"}, "vibrations": "estimated", "desorption": {"log10_prefactor_per_second_at_400_C": 18.3, "log10_rate_constant_per_second": {"r²SCAN+rVV10": [6.0, 8.7, 10.5], "rev-vdW-DF2": [10.0, 11.9, 13.0], "optB88-vdW": [7.4, 9.8, 11.4], "HSE06-D3(BJ)": [6.0, 8.8, 10.5], "spread": [4.0, 3.2, 2.5]}}}, "fastest_reaction_by_r²SCAN+rVV10_at_400_C": {"doubts": ["Some of these results are doubtful; see the notes after them."], "sort": "exchange of its Cl with the face's O–H", "lengths_at_its_top_Å": {"O–H, parting": 1.4, "H–Cl, forming": 1.44, "Mo–O, forming": 1.89}, "barrier_eV": {"r²SCAN+rVV10": 1.26, "rev-vdW-DF2": 1.03, "optB88-vdW": 1.05, "HSE06-D3(BJ)": 1.28, "spread": "0.25 eV (20%)"}, "top_eV": {"r²SCAN+rVV10": -0.03, "rev-vdW-DF2": 0.16, "optB88-vdW": -0.09, "HSE06-D3(BJ)": -0.01, "spread": "0.25 eV"}, "reaction_energy_with_the_by_product_in_the_gas_eV": {"r²SCAN+rVV10": -0.41, "rev-vdW-DF2": -0.22, "optB88-vdW": -0.4, "HSE06-D3(BJ)": -0.64, "spread": "0.42 eV (102%)"}, "vibrations": "calculated and from the clean face and estimated", "log10_prefactor_per_second_at_400_C": 13.2, "notes_on_the_results": {"doubts": ["Its own way in had a hump, which isn't counted, since in the learned potential another pose gets to the face more easily. No path between the two was searched.", "In DFT its products didn't keep the equation's bonds while they lay together on the surface, so only their energy apart is given.", "Other bonds changed too, or an inhibitor was pushed up, and the energies include that."]}}, "log10_rate_of_the_fastest_reaction_per_site_per_second": {"r²SCAN+rVV10": [-0.7, -0.8, -0.9], "rev-vdW-DF2": [-2.5, -2.2, -2.0], "optB88-vdW": [-0.1, -0.3, -0.5], "HSE06-D3(BJ)": [-0.9, -1.0, -1.0], "spread": [2.4, 1.5]}, "notes_on_the_results": {"doubts": ["Other bonds changed too, or an inhibitor was pushed up, and the energies include that.", "D3's coefficients for Mo switch near these structures, by a step of about 0.14 eV for each such atom, so HSE06-D3(BJ)'s values are less sure."]}}}, "comparison": {"about": "These are calculated steps on ideal slabs, and no forecast of whether or where a film grows, even where the methods agree. A rule that we built on such steps called 22 of 50 published cases of selective deposition rightly (44%), where always saying “no selectivity” gets 25. What follows comes from the same states as the rates above. The precursor's uptake is how often an empty site gains it for at least a second. Where the bound molecule stays that long, every collision is assumed to count, less any that a calculated saddle before that state turns back. Otherwise it's the collisions times the chance of its likeliest reaction that leaves its central atom there. It has a range where a product can fall back or carry that atom off, or where the whole molecule, if it ignored its neighbours, would fill most sites but leaves within a second, as the further step that uses that state up takes a second or no time. Where r²SCAN+rVV10 has a by-product leave within that second, its calculated exit is the further step, and gives no range. By our own criterion the inhibitor stays where a lone molecule takes the layer's form within 100 s at 100 Pa, and then can't return to the gas within a second. A form that loses an H to a metal, or an acidic one to a bare metallic nitride's N or a metal's adsorbed O (whose hop to the metal is assumed), stays instead unless it's over 0.2 eV uphill in free energy, with that H adsorbed or gone as H₂ at 0.1 Pa, and always where we lack the H's energy. The layer is then taken to be complete, unless heat removes one of its molecules, or takes one over the top of a scission on a metal (other than a β hydrogen's), within a second, which may only thin it, and the precursor then has no rate. Nor has it where a form that wouldn't last crosses such a top, or loses one of two fragments other than H, sooner than it returns to the gas. Otherwise, where no form stays the surface is taken to be clean, though a few molecules may still break there, and where only another form does, whose layer wasn't calculated, the precursor has no rate. A layer is full by our own cut-off on what a further molecule gains, and a missing molecule's site is as it was before the inhibitor came. Further bonds, cross-links and reactions of a molecule's leftover ligands are left out, and only a few sorts of loss were searched. A form that has given off a by-product is assumed not to return, though on a hydroxylated oxide it might, by taking a neighbouring OH's proton.", "the_inhibitor's_fate": {"H-terminated Si": {"r²SCAN+rVV10": ["reacts too slowly to stay", "doesn't stay", "doesn't stay"], "rev-vdW-DF2": ["reacts too slowly to stay", "doesn't stay", "doesn't stay"], "optB88-vdW": ["reacts too slowly to stay", "doesn't stay", "doesn't stay"], "HSE06-D3(BJ)": ["doesn't stay", "doesn't stay", "doesn't stay"], "ωB97M-V": ["reacts too slowly to stay", "doesn't stay", "doesn't stay"]}, "HfO₂": {"r²SCAN+rVV10": ["thins or decomposes", "thins or decomposes", "thins or decomposes"], "rev-vdW-DF2": ["thins or decomposes", "thins or decomposes", "thins or decomposes"], "optB88-vdW": ["thins or decomposes", "thins or decomposes", "thins or decomposes"], "HSE06-D3(BJ)": ["thins or decomposes", "thins or decomposes", "thins or decomposes"], "ωB97M-V": ["thins or decomposes", "thins or decomposes", "thins or decomposes"]}}, "log10_of_the_precursor's_uptake_on_H-terminated Si_over_that_on_HfO₂": {"without the inhibitor": {"r²SCAN+rVV10": ["-10.8 to -7.9", "-9.2 to -7.1", "-8.1 to -6.5"], "rev-vdW-DF2": ["-11.4 to -7.9", "-9.7 to -7.1", "-8.4 to -6.5"], "optB88-vdW": ["-10.2 to -7.0", "-8.7 to -6.4", "-7.7 to -6.0"], "HSE06-D3(BJ)": ["-8.7 to -6.0", "-7.6 to -5.7", "-6.8 to -5.4"], "spread": [2.7, 2.1, 1.6]}}, "at_400_C": {"the inhibitor": "By r²SCAN+rVV10, on H-terminated Si the inhibitor doesn't stay, and on HfO₂ it thins or decomposes. On HfO₂ heat removes a better-held molecule of the layer in very roughly 10^-8 s (C₆H₆N* + H* → aniline, +1.1 eV). What that leaves can differ from the calculated gap.", "without the inhibitor": "By r²SCAN+rVV10, on H-terminated Si the precursor is taken up by reacting (Si–H* + MoO₂Cl₂ → Si–MoO₂Cl* + HCl, with one of its O inserted into a bond of the face), at about 10^-5 s⁻¹, or at about 10^-3 s⁻¹ if the product of another path (Si–H* + MoO₂Cl₂ → Si–(MoO₂Cl₂·H)*), which can fall back, is used up at once. On H-terminated Si that reaction may have an easier way than the one that is given, so the rate may be too low. On H-terminated Si every H is taken to stay, but some may leave as H₂ at this temperature, and the uptake at the freed atoms, which is left out, could be far faster and so overturn any lead of the other face's. On H-terminated Si a reaction whose path wasn't found could be faster. On HfO₂ the precursor is taken up by reacting (O–H* + MoO₂Cl₂ → O–MoO₂Cl* + HCl), at very roughly 10^4 s⁻¹. On HfO₂ the top is approximate, so the rate is rough. Its calculated uptake is at least tenfold faster on HfO₂ by all 4 methods."}}}